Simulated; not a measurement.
{"formula": "NiRhPt2", "space_group": "P4/mmm", "property": "Bader charges", "method": {"name": "r²SCAN, with Bader's analysis of the density", "program": "our DFT code", "known_error": "In our tests on over 100 crystals, our DFT code's and VASP's mean charges of an element differed by 0.01 e in the median, and by about 0.3 e at most, in perchlorates, where our DFT code's match a calculation with all the electrons."}, "notes": ["A Bader charge is not an oxidation state: in a salt it's usually smaller, and in an alloy it also counts how the atoms share the space.", "Our own script averages the atoms' charges, and gives any maximum of the density on a bond between two like atoms of a non-metal or metalloid to those atoms.", "Electrons between the atoms, as in an electride, count as an atom's unless the density has a maximum there.", "The values leave out spin–orbit coupling.", "The remaining notes are on the crystal's structure and ground state.", "The magnetic orders were compared without spin–orbit coupling, which is strong on Rh, and can change which is lowest.", "r²SCAN can give a metal moments that are too large, or that the real one lacks, and can choose the wrong order."], "structure": {"cell": {"a": 2.717, "c": 7.54}, "sites": [["Ni", "1a", 0, 0, 0], ["Rh", "1b", 0, 0, 0.5], ["Pt", "2h", 0.5, 0.5, 0.2368]], "relaxed_in": "r²SCAN", "starting_structure": "a calculated one from the Alexandria database"}, "values": {"mean_charges_e": {"Ni": 0.44, "Rh": 0.2, "Pt": -0.32}, "mean_basin_volumes_Å3": {"Ni": 9.9, "Rh": 13.6, "Pt": 16.1}}, "ground_state": {"method": "r²SCAN", "program": "our DFT code", "energy_above_hull_meV_per_atom": 20, "magnetic_order": "ferromagnetic"}, "run_times": {"this_property": ["Our DFT code, r²SCAN single point with Bader charges (4 atoms, 3,888 k-points, spin-polarised): 2.3 min on 4 vCPUs (Intel Xeon)."]}}